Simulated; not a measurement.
{"formula": "Mg8Au6Al", "space_group": "R-3", "property": "orbital make-up of the electronic states", "method": {"name": "r²SCAN, with Löwdin's projections of the states", "program": "our DFT code", "known_error": "In our tests on 61 crystals, our DFT code and VASP agreed within 0.05 eV on a centre and 1 point on a share nine times in ten, but another choice of orbitals often changes a share by 10 to 60% of itself, and typically moves a centre by 0.1 eV, or by 0.3 for an early metal's d and 0.7 for a metal's p."}, "notes": ["Our DFT code projects the states on free atoms' orbitals, made orthogonal by Löwdin's method, and our own script averages over energy, so counts and shares are approximate.", "A shell's centre is the mean energy of the middle 80% of its filled states, over all its element's atoms, and its marks are the means around their 10% and 90% points. Its count includes its share of the bonds, so a formally empty shell has one too.", "Energies are from the Fermi level, and states are counted down to −12 eV, or −17 for Al 3p. A shell may have gaps between its marks, so its centre is a mean and needn't be a level. Weight in a distant band can pull a mark far out, and the centre too.", "Densities of states are of both spins, and are converged to about 5%, except beside narrow peaks and in dips. Those at the Fermi level are averaged over about 0.1 eV, so beside a steep edge they take in its tail.", "These states are calculated without spin–orbit coupling, which would split Au 5d."], "caution": "Some of these results are doubtful; see the notes after them.", "values": {"filled_shells": {"Au 5d": {"electrons_per_atom": 9.8, "centre_eV": -5.16, "lower_mark_eV": -6.1, "upper_mark_eV": -4.2}, "Al 3p": {"electrons_per_atom": 2.9, "centre_eV": -3.44, "lower_mark_eV": -7.1, "upper_mark_eV": -0.4}}, "states_at_the_fermi_level_per_eV_per_atom": 0.35, "mean_states_per_eV_per_atom_in_ranges_from_the_fermi_level": {"−1.5 to 0 eV": 0.34, "−0.3 to 0 eV": 0.33, "0 to 0.3 eV": 0.3, "0 to 1.5 eV": 0.22}, "shares_at_the_fermi_level_percent": {"Al 3p": 11, "Au 5d": 5, "the rest": 85}, "states_at_the_fermi_level_per_eV_per_atom_of_its_element": {"Au 5d": 0.04, "Al 3p": 0.55}}, "structure": {"cell": {"a": 7.751, "c": 16.929}, "sites": [["Mg", "6c", 0, 0, 0.334], ["Mg", "18f", 0.0018, 0.3409, 0.8838], ["Au", "18f", 0.0004, 0.3241, 0.0541], ["Al", "3a", 0, 0, 0]], "relaxed_in": "r²SCAN", "starting_structure": "a calculated one from the Alexandria database"}, "ground_state": {"method": "r²SCAN", "program": "our DFT code", "energy_above_hull_meV_per_atom": 13, "magnetic_order": "none"}, "notes_on_the_results": {"notes": ["Within 1.5 eV of the Fermi level the density of states, per eV and atom and averaged over about 0.1 eV, is highest (0.41) at −0.70 eV. It stays above half of that from −2.08 to +0.93 eV, which reaches beyond those 1.5 eV. Within 1.5 eV of the Fermi level it is lowest (0.16) at +1.20 eV.", "The rest of the states lies in shells that aren't named, such as most elements' outer s, or in no orbital, as between the atoms. At the Fermi level it is so large that the named shells are a poor description. Most metals' empty p shells aren't projected on, so their neighbours' counts and shares take in part of that weight."]}, "run_times": {"this_property": ["Our DFT code, r²SCAN single point with density of states (15 atoms, 6×6×6 k-mesh, 11×11×11 k-mesh for the density of states): 39 s on 16 vCPUs (AMD EPYC)."]}}